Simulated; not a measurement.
{"material": "amorphous SiO₂/largely crystalline HfO₂ with an oxide layer of 50% Ga and 50% Li", "family": "dipole layers between amorphous silica and largely crystalline hafnia", "design": {"dopant": "Li", "codopant": "Ga", "share": 50}, "added_cations_1e14_per_cm2": {"Ga": 3.63, "Li": 3.63}, "method": "Learned potentials made this structure. NEP89 quenched the two films, and PET-MAD relaxed them, and then, with every mass set to 25 u, melted the middle of the stack at 5000 K, held it at 3200 K for 4.5 ps, cooled it to 1400 K in 9 ps and then to 100 K, and relaxed it. r²SCAN at 500 eV (PAW, Γ point, dipole correction) then relaxed it for up to 12 steps, towards 0.12 eV/Å. Atoms tagged 0 stayed where the potentials put them, and those tagged 2 moved as one body. The undoped stacks' and crystalline oxides' values were calculated beforehand in the DFT code, with the same PAW files. A threshold shift is the vacuum step of a blank, which is the same stack with a layer of HfO₂, less this stack's.", "check_against_measurements": "This method missed its check: for six elements, differences between mean shifts were 0.32 V off, where 0.25 was allowed and predicting no change gives 0.44. That supports a large change's direction, and not its size. The other quantities are unchecked. No measured shift was compared for Ga. No measured shift was compared for Li.", "limits": "There is no silicon channel, gate metal or fixed charge, and the layer was put at the interface by hand. The potentials have no explicit long-range electrostatics. PET-MAD's energies favour large dipoles more than r²SCAN's do, so it probably exaggerates differences between layers. The slab's free faces can set its gap. The melt's height is fixed by an assumed volume for each oxide, which the added thickness mostly repeats.", "note": "This is one small glass. Its step scatters from glass to glass by 0.6 to 1.2 V, depending on the layer, so only the mean of many is a prediction. A state's shares are as the DFT code divides it among the atoms, and another division would give other shares.", "zero_of_the_shifts": "The blank only adds HfO₂ to HfO₂, which should shift nothing, yet its vacuum step lies 0.26 ± 0.05 V from that of the stack with no layer, for an unknown cause. So the zero of these shifts is unsure by about that much, and those from the blank were mostly more negative than the measured ones.", "threshold_shift_of_all_cells_V": {"mean": -0.603, "standard_error": 0.082, "cells": 127, "mean_from_the_stack_with_no_layer": -0.336}, "r2SCAN": {"vacuum_step_hafnia_less_silica_eV": -0.078, "slab_gap_eV": 3.431, "highest_filled_state_shares": {"O": 0.95, "Si": 0.0, "Hf": 0.05, "Li": 0.0, "Ga": 0.0}, "lowest_empty_state_shares": {"O": 0.57, "Si": 0.1, "Hf": 0.01, "Li": 0.03, "Ga": 0.29}, "threshold_shift_V": -1.492, "largest_force_left_eV_per_angstrom": 0.106, "dopants": {"Ga": {"effective_coordination_number": 3.72, "oxygen_bond_angstrom": 1.823, "share_of_its_oxygens_on_Si": 0.57, "share_of_its_oxygens_on_Hf": 0.5}, "Li": {"effective_coordination_number": 2.99, "oxygen_bond_angstrom": 1.986, "share_of_its_oxygens_on_Si": 0.75, "share_of_its_oxygens_on_Hf": 0.58}}, "Si_O_Si_bridges": 39, "oxygens_on_one_Si": 18, "O_O_bonds": 0}, "structure_from_the_learned_potentials": {"cell_angstrom": [10.5, 10.5, 28.0], "elements": "O Si Si O O Si Si O O Si O O O O O O Si Si O O O O O Si O O O O O Si O O Si Si Si O O O O O Si O Si O O Si O Si O O O O O O Si Si Si O Si O Si O O O O O Si Si Si O O O O O O O Hf O O Hf Hf O Hf O Hf O O Hf O O O Hf O O Hf O Hf O O Hf O O O O Hf O O O Hf Hf O O O Hf O Hf O Hf O O O Hf O Hf O Hf O O O Hf O O Hf O O Hf O Hf O O O Hf O O Li O Li Ga O O O O Li O Ga Li O Ga Ga O", "tags": "0111011010010010000011001111000001011000110100110100011000110100110110001221211212112121121222211112112222122112222121112112211212111221221121221111111111111111", "positions_angstrom": [[3.617, 1.126, 7.381], [1.02, 8.799, 13.939], [6.826, 9.762, 10.924], [7.879, 8.506, 10.72], [2.63, 7.328, 5.555], [7.587, 7.059, 11.39], [2.655, 2.246, 11.521], [6.095, 4.151, 5.792], [7.775, 7.237, 12.983], [1.507, 3.139, 6.177], [9.418, 0.23, 6.008], [2.089, 8.267, 10.046], [2.141, 4.634, 5.938], [0.182, 6.115, 6.0], [6.025, 3.073, 10.246], [10.441, 2.784, 5.845], [6.279, 2.517, 5.982], [1.749, 6.162, 6.331], [7.219, 9.412, 6.86], [8.988, 1.961, 7.931], [0.651, 10.396, 13.861], [7.962, 6.577, 15.382], [2.459, 2.173, 5.281], [8.832, 9.543, 6.961], [5.862, 4.7, 12.519], [5.251, 9.102, 10.928], [8.659, 5.938, 10.963], [3.274, 6.761, 11.928], [9.32, 8.074, 6.565], [2.61, 7.685, 8.65], [4.846, 8.746, 6.321], [6.202, 2.205, 7.581], [6.778, 5.261, 6.782], [7.075, 7.603, 14.42], [9.443, 6.507, 6.936], [9.863, 1.182, 10.323], [7.059, 10.296, 12.409], [1.699, 2.822, 7.772], [9.465, 6.393, 8.568], [7.808, 2.2, 5.53], [1.852, 7.312, 11.367], [6.051, 6.653, 10.878], [3.26, 8.761, 6.098], [0.756, 6.222, 10.804], [5.09, 1.649, 5.265], [9.194, 1.832, 6.307], [2.547, 1.805, 9.9], [2.52, 4.348, 14.956], [9.324, 9.931, 8.46], [10.094, 4.182, 9.568], [3.969, 6.852, 8.964], [2.619, 8.9, 7.576], [6.53, 4.688, 8.282], [1.11, 8.383, 12.338], [5.44, 3.318, 11.778], [3.077, 2.262, 8.408], [6.088, 8.315, 7.228], [6.265, 6.781, 6.737], [9.93, 5.726, 9.97], [2.779, 0.989, 12.474], [3.602, 1.123, 5.75], [3.803, 3.356, 11.624], [8.343, 5.433, 6.437], [1.749, 6.509, 7.938], [7.344, 0.42, 9.832], [6.455, 7.771, 17.149], [5.746, 3.326, 8.659], [8.789, 0.795, 9.144], [5.114, 7.672, 10.014], [5.972, 8.356, 8.86], [3.092, 10.142, 5.248], [4.138, 3.494, 8.508], [5.49, 7.294, 14.117], [0.159, 7.858, 20.729], [0.207, 9.61, 22.684], [6.629, 9.668, 19.02], [1.573, 9.608, 21.209], [8.977, 8.242, 17.599], [2.25, 0.546, 16.636], [6.822, 2.601, 21.227], [9.947, 5.86, 14.999], [5.411, 0.856, 20.739], [2.616, 0.565, 14.456], [1.382, 2.919, 19.039], [9.414, 4.352, 22.319], [7.235, 9.17, 14.964], [8.266, 9.606, 22.749], [10.369, 4.405, 18.586], [6.089, 0.518, 16.826], [7.933, 4.351, 20.94], [2.516, 4.596, 16.621], [6.822, 6.102, 21.227], [3.009, 9.606, 22.743], [8.268, 6.105, 22.749], [1.573, 2.607, 21.206], [9.137, 4.021, 14.662], [7.84, 6.129, 17.529], [4.076, 2.594, 18.038], [0.246, 3.041, 16.789], [6.825, 9.603, 21.222], [2.478, 2.676, 15.008], [7.46, 2.044, 14.921], [5.452, 2.601, 22.699], [5.406, 4.351, 20.741], [1.572, 6.108, 21.209], [2.688, 7.858, 20.925], [8.563, 3.943, 17.82], [7.936, 7.853, 20.935], [9.412, 7.854, 22.319], [5.38, 4.282, 18.522], [3.807, 5.015, 14.362], [5.408, 7.847, 20.74], [8.267, 2.601, 22.752], [9.414, 0.855, 22.318], [5.453, 6.1, 22.7], [5.276, 7.887, 18.679], [0.156, 4.357, 20.727], [5.334, 0.93, 18.549], [4.068, 9.538, 18.355], [6.356, 4.772, 16.964], [0.209, 2.607, 22.684], [2.137, 2.493, 17.259], [6.436, 2.579, 19.075], [4.155, 4.355, 22.321], [5.451, 9.604, 22.69], [0.069, 7.67, 18.594], [1.345, 5.955, 19.023], [2.69, 0.856, 20.923], [2.511, 8.956, 14.573], [4.155, 7.854, 22.321], [6.545, 6.098, 19.148], [4.53, 0.127, 14.52], [7.631, 9.689, 17.04], [2.686, 4.36, 20.925], [0.208, 6.105, 22.685], [6.377, 0.669, 14.045], [0.161, 0.861, 20.727], [4.156, 0.854, 22.319], [1.15, 9.42, 19.069], [10.246, 5.843, 16.903], [7.939, 0.854, 20.932], [8.806, 2.622, 16.31], [3.01, 2.607, 22.736], [3.01, 6.108, 22.74], [7.209, 3.738, 13.997], [8.86, 0.728, 16.939], [4.33, 8.693, 14.598], [2.525, 6.181, 17.592], [5.861, 2.145, 12.77], [1.17, 2.904, 11.808], [9.241, 6.106, 19.112], [4.153, 6.175, 18.353], [0.224, 3.44, 13.566], [0.033, 7.735, 14.585], [2.341, 9.524, 17.704], [0.423, 10.408, 11.908], [1.789, 7.802, 17.163], [4.606, 5.985, 13.06], [0.24, 2.737, 10.262], [1.158, 4.928, 14.306]]}, "structure_after_r2SCAN": {"cell_angstrom": [10.5, 10.5, 28.0], "elements": "O Si Si O O Si Si O O Si O O O O O O Si Si O O O O O Si O O O O O Si O O Si Si Si O O O O O Si O Si O O Si O Si O O O O O O Si Si Si O Si O Si O O O O O Si Si Si O O O O O O O Hf O O Hf Hf O Hf O Hf O O Hf O O O Hf O O Hf O Hf O O Hf O O O O Hf O O O Hf Hf O O O Hf O Hf O Hf O O O Hf O Hf O Hf O O O Hf O O Hf O O Hf O Hf O O O Hf O O Li O Li Ga O O O O Li O Ga Li O Ga Ga O", "tags": "0111011010010010000011001111000001011000110100110100011000110100110110001221211212112121121222211112112222122112222121112112211212111221221121221111111111111111", "positions_angstrom": [[3.617, 1.126, 7.381], [0.693, 8.552, 13.85], [6.81, 9.691, 10.949], [7.849, 8.426, 10.73], [2.63, 7.328, 5.555], [7.518, 6.968, 11.356], [2.48, 2.147, 11.432], [6.095, 4.151, 5.792], [7.534, 7.087, 12.952], [1.507, 3.139, 6.177], [9.418, 0.23, 6.008], [2.038, 8.189, 10.053], [2.141, 4.634, 5.938], [0.182, 6.115, 6.0], [5.981, 3.009, 10.231], [10.441, 2.784, 5.845], [6.279, 2.517, 5.982], [1.749, 6.162, 6.331], [7.219, 9.412, 6.86], [8.988, 1.961, 7.931], [0.351, 10.154, 13.712], [7.549, 6.302, 15.284], [2.459, 2.173, 5.281], [8.832, 9.543, 6.961], [5.688, 4.458, 12.53], [5.241, 8.99, 10.957], [8.654, 5.89, 10.988], [3.172, 6.571, 11.862], [9.32, 8.074, 6.565], [2.61, 7.685, 8.65], [4.846, 8.746, 6.321], [6.202, 2.205, 7.581], [6.778, 5.261, 6.782], [6.723, 7.378, 14.34], [9.443, 6.507, 6.936], [9.781, 1.148, 10.328], [7.042, 10.218, 12.43], [1.699, 2.822, 7.772], [9.465, 6.393, 8.568], [7.808, 2.2, 5.53], [1.772, 7.141, 11.306], [6.036, 6.516, 10.766], [3.26, 8.761, 6.098], [0.751, 6.029, 10.68], [5.09, 1.649, 5.265], [9.194, 1.832, 6.307], [2.535, 1.684, 9.831], [2.132, 4.094, 14.816], [9.324, 9.931, 8.46], [9.877, 4.118, 9.464], [3.969, 6.852, 8.964], [2.619, 8.9, 7.576], [6.53, 4.688, 8.282], [0.945, 8.123, 12.277], [5.257, 3.116, 11.715], [3.077, 2.262, 8.408], [6.088, 8.315, 7.228], [6.265, 6.781, 6.737], [9.86, 5.648, 9.935], [2.372, 0.838, 12.332], [3.602, 1.123, 5.75], [3.632, 3.257, 11.538], [8.343, 5.433, 6.437], [1.749, 6.509, 7.938], [7.296, 0.344, 9.824], [5.919, 7.523, 16.976], [5.746, 3.326, 8.659], [8.731, 0.764, 9.144], [5.124, 7.612, 9.989], [5.972, 8.356, 8.86], [3.092, 10.142, 5.248], [4.138, 3.494, 8.508], [5.165, 7.039, 14.01], [-0.433, 7.587, 20.546], [-0.384, 9.338, 22.501], [6.086, 9.416, 18.842], [0.981, 9.336, 21.026], [8.456, 7.982, 17.429], [1.787, 0.312, 16.475], [6.23, 2.329, 21.045], [9.567, 5.64, 14.868], [4.819, 0.584, 20.556], [2.253, 0.337, 14.346], [0.847, 2.648, 18.867], [8.822, 4.08, 22.137], [6.824, 8.936, 14.873], [7.674, 9.334, 22.566], [9.839, 4.146, 18.42], [5.586, 0.272, 16.629], [7.342, 4.079, 20.758], [2.1, 4.319, 16.474], [6.23, 5.83, 21.044], [2.417, 9.334, 22.56], [7.676, 5.834, 22.566], [0.981, 2.335, 21.023], [8.776, 3.806, 14.471], [7.266, 5.863, 17.38], [3.551, 2.32, 17.876], [-0.232, 2.814, 16.612], [6.233, 9.331, 21.04], [2.021, 2.43, 14.836], [6.89, 2.001, 14.816], [4.86, 2.33, 22.517], [4.815, 4.079, 20.558], [0.98, 5.836, 21.026], [2.096, 7.586, 20.742], [8.045, 3.722, 17.583], [7.345, 7.581, 20.753], [8.82, 7.582, 22.136], [4.805, 4.015, 18.346], [3.462, 4.68, 14.223], [4.816, 7.575, 20.558], [7.675, 2.329, 22.57], [8.822, 0.583, 22.135], [4.861, 5.828, 22.517], [4.713, 7.622, 18.496], [-0.435, 4.085, 20.545], [4.806, 0.674, 18.361], [3.534, 9.287, 18.171], [5.783, 4.527, 16.797], [-0.383, 2.335, 22.502], [1.627, 2.242, 17.111], [5.893, 2.322, 18.89], [3.563, 4.083, 22.138], [4.86, 9.332, 22.507], [-0.46, 7.405, 18.41], [0.811, 5.68, 18.864], [2.099, 0.584, 20.74], [2.15, 8.713, 14.564], [3.564, 7.582, 22.138], [5.976, 5.838, 18.972], [4.158, -0.115, 14.283], [7.128, 9.442, 16.934], [2.094, 4.088, 20.742], [-0.384, 5.834, 22.503], [6.028, 0.472, 13.974], [-0.43, 0.589, 20.544], [3.565, 0.582, 22.137], [0.598, 9.164, 18.874], [9.896, 5.602, 16.753], [7.347, 0.582, 20.75], [8.344, 2.38, 16.128], [2.418, 2.335, 22.553], [2.418, 5.837, 22.558], [6.871, 3.716, 13.979], [8.359, 0.48, 16.708], [3.982, 8.466, 14.423], [1.965, 5.917, 17.418], [5.483, 1.798, 12.559], [1.053, 2.93, 11.665], [8.696, 5.834, 18.903], [3.593, 5.936, 18.182], [-0.12, 3.245, 13.451], [-0.364, 7.519, 14.431], [1.813, 9.265, 17.52], [0.564, 10.309, 11.775], [1.263, 7.548, 17.004], [4.353, 5.686, 13.02], [0.085, 2.724, 10.176], [0.8, 4.746, 14.176]]}, "run_times": ["melt and quench of 2 cells with the learned potential PET-MAD, 64 runs (160 atoms): 3,092 to 6,317 s each on 4 vCPUs (AMD EPYC, Intel Xeon).", "r²SCAN relaxation, 128 runs (160 atoms): 94 to 675 s each on 16 vCPUs (AMD EPYC, Intel Xeon).", "HSE06 single point, 4 runs (160 atoms): 408 to 799 s each on 16 vCPUs (AMD EPYC, Intel Xeon)."]}